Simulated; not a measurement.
{"formula": "LuNiO3", "space_group": "P2_1/c", "property": "vacancy", "of": {"defect": "Lu vacancy", "charge": 0}, "method": {"name": "r²SCAN+U (U = 2.4 eV on Ni) supercell, relaxed in a fixed cell", "program": "dft"}, "notes": ["Only the neutral defect was calculated, though in a crystal with a gap a charged one may cost less.", "The remaining notes are on the crystal's structure and ground state.", "The measured crystal that matches it was made under high pressure, and may be only metastable at normal pressure.", "In our tests on oxides of divalent Mn or Ni, the gap in r²SCAN with a U was mostly too narrow, by up to 1.8 eV.", "r²SCAN+U can choose the wrong magnetic order, or give one to a crystal that really has none."], "values": {"formation_energy_with_its_atom_put_in_its_element_eV": null, "element_as": null, "change_of_net_moment_muB": null}, "structure": {"cell": {"a": 5.107, "b": 5.483, "c": 8.932, "beta": 124.67}, "sites": [["Lu", "4e", 0.2272, 0.0776, 0.7494], ["Ni", "2a", 0, 0, 0], ["Ni", "2d", 0.5, 0, 0.5], ["O", "4e", 0.143, 0.187, 0.4458], ["O", "4e", 0.2604, 0.7028, 0.4422], ["O", "4e", 0.3696, 0.0373, 0.2567]], "relaxed_in": "r²SCAN+U (U = 2.4 eV on Ni)", "starting_structure": "a measured one from the Crystallography Open Database"}, "ground_state": {"method": "r²SCAN+U", "program": "dft", "energy_above_hull_meV_per_atom": 0, "magnetic_order": "ferromagnetic"}, "notes_on_the_results": {"notes": ["Its energy isn't settled. It changes the moments of atoms over 5.1 Å away by up to 0.5 μB, so the supercell has left the crystal's magnetic state. In a supercell of 80 atoms that repeats every 10.2 Å, the calculation gave 13.14 eV for the vacancy, against hcp Lu (space group P6_3/mmc, ferromagnetic in r²SCAN, unlike the real metal; the moments lower that metal by about 25 meV per Lu atom). The cell's net moment changed by −3.00 μB. A lone vacancy's energy in this crystal may be very different, so nothing here counts as a value. A learned potential (PET-OMat) gave DFT its first guess. Two further starting structures for DFT had a new bond between two of the vacancy's anions. Those gave no clearly lower form."]}, "run_times": {"this_property": ["The learned potential PET-OMat, relaxations of a supercell with a vacancy (79 atoms, 1 defect position): 50 s on 16 vCPUs (AMD EPYC).", "r²SCAN+U relaxation in a fixed cell, 16 runs (16 k-points, spin-polarised): from 3.8 min (79 atoms, 5 steps) to 7.0 min (79 atoms, 9 steps) on 16 vCPUs, summing to 77 min.", "r²SCAN+U single point (20 atoms, 64 k-points, spin-polarised): 29 s on 4 vCPUs (AMD EPYC).", "r²SCAN+U single point, 2 runs (spin-polarised): 34 s (20 atoms, 192 k-points) and 7.8 min (79 atoms, 48 k-points) on 16 vCPUs (AMD EPYC).", "Together these used 23 vCPU-hours.", "Its runs, timed or not, include those on the perfect crystal, but not any shared ones behind its element's energy."]}}